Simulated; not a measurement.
{"formula": "CaMg6MnO8", "space_group": "P4/mmm", "property": "refractive index and optical absorption", "method": {"name": "r²SCAN+U by independent particles, moved to HSE06's gap, without excitons, local fields, phonons or spin–orbit coupling", "program": "dft", "known_error": "We have no test on magnets, and in our tests on 54 other crystals with direct gaps over 1.2 eV, it missed the refractive index measured below the gap by 3% on average."}, "notes": ["In a magnet one shift for all transitions is crude, and those within an ion's own shell, which colour many such crystals, are missing.", "The onsets share the error of HSE06's gap. In our tests on eight chalcogenides of divalent manganese, HSE06 missed the measured gap by 0.3 eV on average, and was about 1 eV too narrow in the one oxide.", "The remaining notes are on the crystal's structure and ground state.", "In our tests on oxides of divalent Mn or Ni, the gap in r²SCAN with a U was mostly too narrow, by up to 1.8 eV.", "r²SCAN+U can choose the wrong magnetic order, or give one to a crystal that really has none."], "caution": "The crystal's structure or ground state is in some doubt; see the notes after the results.", "values": {"refractive_index_at_long_wavelengths": 1.78, "electronic_permittivity": 3.17, "refractive_index_at_589_nm": 1.8, "refractive_index_at_589_nm_by_polarisation": {"across c": 1.81, "along c": 1.79}, "birefringence_at_long_wavelengths": 0.024, "birefringence_at_589_nm": 0.026, "abbe_number": 47, "onset_of_direct_absorption_at_1_per_μm_eV": 5.05, "onset_above_band_gap_eV": 1.11, "onset_of_direct_absorption_at_10_per_μm_eV": 6.2, "direct_absorption_at_589_nm_per_μm": 0, "efficiency_of_an_ideal_solar_cell_0.5_μm_thick_by_direct_absorption_percent": 0.0}, "structure": {"cell": {"a": 4.349, "c": 8.632}, "sites": [["Ca", "1a", 0, 0, 0], ["Mg", "1b", 0, 0, 0.5], ["Mg", "1d", 0.5, 0.5, 0.5], ["Mg", "4i", 0, 0.5, 0.2593], ["Mn", "1c", 0.5, 0.5, 0], ["O", "2e", 0, 0.5, 0.5], ["O", "2f", 0, 0.5, 0], ["O", "2g", 0, 0, 0.265], ["O", "2h", 0.5, 0.5, 0.2591]], "relaxed_in": "r²SCAN+U (U = 1.7 eV on Mn)", "starting_structure": "a calculated one from the Materials Project"}, "ground_state": {"method": "r²SCAN+U", "program": "dft", "energy_above_hull_meV_per_atom": 75, "magnetic_order": "antiferromagnetic"}, "notes_on_the_results": {"notes": ["Every transition is moved up by 0.77 eV, which makes the least direct gap 4.10 eV, as in HSE06. The band gap in HSE06 is 3.94 eV, and without phonons nothing is absorbed between the two. The calculated cell, of 32 atoms, is nearly 16 copies of a smaller one, whose bands it folds together, so the least direct gap here may be an indirect gap of that smaller cell.", "The transition across r²SCAN+U's least direct gap is forbidden or nearly so: its Kane energy 2|p|²/m is under 0.01 eV. The first transition at that point whose mean Kane energy is 1 eV or more lies 1.50 eV higher.", "Direct absorption that is under 1 per μm, but can still matter in a thick piece, begins at the least direct gap of 4.10 eV.", "Some polarisation reaches 1 per μm at 5.04 eV, and at 5.34 eV all of them do, a spread of 0.31 eV. By axis, it is first reached at 5.04 eV across c and 5.34 eV along c. In between, the strongest absorption falls back to 2.0 per μm, at 5.34 eV.", "Up to 11 eV, the mean ε₂, smoothed by 0.1 eV, has peaks of 2.2 at 6.8 eV, 2.3 at 8.3 eV and 3.7 at 10.3 eV.", "The remaining notes are on the crystal's structure and ground state.", "Learned potentials relaxed some other structures of this formula and put them higher, and DFT didn't calculate them, so one may still be lower."]}, "run_times": {"this_property": ["HSE06 single point with band energies (32 atoms, 3×3×3 k-mesh, bands at 5 k-points, spin-polarised): 45 s on 16 vCPUs (AMD EPYC).", "r²SCAN+U single point with independent-particle optics (32 atoms, 108 k-points, 232 bands, k·p interpolation between the k-points, spin-polarised): 72 s on 16 vCPUs (AMD EPYC).", "r²SCAN+U single point with independent-particle optics (32 atoms, 108 k-points, 1 k-point for the optics, 66 empty bands, spin-polarised): 40 s on 16 vCPUs (AMD EPYC).", "Together these used 42 vCPU-minutes."]}}